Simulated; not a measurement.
{"formula": "La3WN5", "space_group": "I4/mcm", "property": "effective masses", "method": {"name": "r²SCAN without spin–orbit coupling or phonons, as the bare bands' conductivity masses, averaged over each edge's carriers at 300 K", "program": "The DFT code and BoltzTraP2 26.3.1", "known_error": "In our tests against HSE06 with spin–orbit coupling, r²SCAN's mean masses were 8% off for the electrons of 12 semiconductors and 13% off for the holes of nine, which were mostly too light."}, "notes": ["A carrier's mass is the harmonic mean over directions.", "The distance to the next band is the least at one k-point, among the states within 0.1 eV of the edge.", "Spin–orbit coupling on its heavy atoms can change the masses markedly.", "Coordinates of k are in the reciprocal axes of the conventional cell."], "caution": "The crystal's structure or ground state is in some doubt; see the notes after the results.", "values": {"electron_mass_mₑ": 1.5, "electron_masses_by_direction_mₑ": {"in the ab plane": 1.4, "along c": 1.7}, "electron_density_of_states_mass_mₑ": 2.8, "effective_density_of_conduction_states_at_300_K_per_cm3": 1.2e+20, "conduction_bottom_at": "near k = (0, 0, 0.64)", "distance_to_the_next_conduction_band_eV": 0.54, "hole_mass_mₑ": 0.94, "hole_masses_by_direction_mₑ": {"in the ab plane": 0.67, "along c": 4.9}, "hole_density_of_states_mass_mₑ": 3.7, "effective_density_of_valence_states_at_300_K_per_cm3": 1.8e+20, "valence_top_at": "zone-boundary point k = (0, 0, 1)", "distance_to_the_next_valence_band_eV": 0.0}, "structure": {"cell": {"a": 6.953, "c": 11.781}, "sites": [["La", "4a", 0, 0, 0.25], ["La", "8h", 0.1793, 0.6793, 0], ["W", "4b", 0, 0.5, 0.25], ["N", "4c", 0, 0, 0], ["N", "16l", 0.1493, 0.6493, 0.3462]], "relaxed_in": "r²SCAN", "starting_structure": "a calculated one from the Open Quantum Materials Database"}, "ground_state": {"method": "r²SCAN", "program": "dft", "energy_above_hull_meV_per_atom": 26, "magnetic_order": "none"}, "notes_on_the_results": {"notes": ["Two bands meet at the valence top.", "The remaining notes are on the crystal's structure and ground state.", "The crystal lies 26 meV per atom above another structure of this formula, one from our own calculations in space group P6_3mc.", "At its size, the gap in r²SCAN is typically 20 to 40% too narrow, by our tests, and can be under half the real one."]}, "run_times": {"this_property": ["r²SCAN single point with band energies, 2 runs (18 atoms, 32 k-points): 7 s (bands at 2 k-points) and 14 s (bands at 27 k-points) on 4 vCPUs (AMD EPYC).", "r²SCAN single point with band energies, 5 runs (18 atoms, 32 k-points): from 19 s (bands at 154 k-points) to 26 s (bands at 254 k-points) on 16 vCPUs (AMD EPYC), summing to 1.9 min.", "BoltzTraP2, band interpolation and Boltzmann transport (18 atoms, 5 bands, 647 irreducible k-points): 20 s on 4 vCPUs (AMD EPYC).", "Together these used 33 vCPU-minutes."]}}